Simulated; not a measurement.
{"formula": "CoPtF6", "space_group": "P-31c", "property": "band gap", "method": {"name": "HSE06, without phonons or spin–orbit coupling, but for the values that name the coupling", "program": "dft", "known_error": "In our tests on 44 magnetic insulators of 3d metals, HSE06 missed the measured gap, mostly an edge of absorption, by 0.7 eV on average, and was usually too wide."}, "notes": ["The least direct gap is taken within one spin.", "HSE06's band edges were sought on its k-mesh, at points where the ground state's bands lie at or near their edges, and where its own levels pointed to a narrower gap. So a place that symmetry doesn't fix is usually taken from those bands, and is only rough.", "Excitations within a partly filled d shell can absorb light far below this gap.", "That is with the moments along c, and is only an estimate, since a magnet's band edges may be other states in the two methods.", "Coordinates of k are in the reciprocal axes of the conventional cell.", "The remaining notes are on the crystal's structure and ground state.", "r²SCAN+U can choose the wrong magnetic order, or give one to a crystal that really has none."], "caution": "The crystal's structure or ground state is in some doubt; see the notes after the results.", "values": {"band_gap_eV": 3.39, "gap_type": "indirect, but nearly direct", "valence_top_at": "near k = (0.08, 0.08, 0.33)", "conduction_bottom_at": "M", "least_direct_gap_eV": 3.42, "least_direct_gap_at": "M", "band_gap_with_spin_orbit_eV": 3.3, "sizes_of_the_largest_moments_within_atomic_spheres_μB": {"Co": 2.66}}, "structure": {"cell": {"a": 4.906, "c": 9.219}, "sites": [["Co", "2c", "1/3", "2/3", 0.25], ["Pt", "2b", 0, 0, 0], ["F", "12i", 0.0005, 0.325, 0.122]], "relaxed_in": "r²SCAN+U (U = 2.3 eV on Co)", "starting_structure": "a calculated one from the Alexandria database"}, "ground_state": {"method": "r²SCAN+U", "program": "dft", "energy_above_hull_meV_per_atom": 11, "band_gap_eV": 2.28, "band_gap_with_spin_orbit_eV": 2.2, "magnetic_order": "ferromagnetic", "kind_of_order_is_decided_in_this_method": false}, "notes_on_the_results": {"notes": ["Both edges belong to the minority spin.", "The gap with spin–orbit coupling is HSE06's, less the 0.09 eV that the coupling takes from the gap in r²SCAN+U on this structure.", "The remaining notes are on the crystal's structure and ground state.", "The crystal lies 11 meV per atom above another structure of this formula, a measured one (COD 1536613) in space group R-3.", "The magnetic order is undecided, since the lowest states are too close to rank with confidence."]}, "run_times": {"this_property": ["HSE06 single point with band energies (16 atoms, 48 k-points, bands at 3 k-points, spin-polarised): 52 s on 16 vCPUs (AMD EPYC)."]}}